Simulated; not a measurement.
{"formula": "AuSnS2", "space_group": "R-3m", "property": "Bader charges", "method": {"name": "r²SCAN+rVV10, with Bader's analysis of the density", "program": "our DFT code", "known_error": "In our tests on over 100 crystals, our DFT code's and VASP's mean charges of an element differed by 0.01 e in the median, and by about 0.3 e at most, in perchlorates, where our DFT code's match a calculation with all the electrons."}, "notes": ["A Bader charge is not an oxidation state: in a salt it's usually smaller, and in an alloy it also counts how the atoms share the space.", "Our own script averages the atoms' charges, and gives any maximum of the density on a bond between two like atoms of a non-metal or metalloid to those atoms.", "Electrons between the atoms, as in an electride, count as an atom's unless the density has a maximum there.", "The values leave out spin–orbit coupling."], "values": {"mean_charges_e": {"Au": 0.16, "Sn": 1.35, "S": -0.75}, "mean_basin_volumes_Å3": {"Au": 31.9, "Sn": 18.4, "S": 25.6}}, "structure": {"cell": {"a": 3.994, "c": 22.044}, "sites": [["Au", "3a", 0, 0, 0], ["Sn", "3b", 0, 0, 0.5], ["S", "6c", 0, 0, 0.1023]], "relaxed_in": "r²SCAN+rVV10", "starting_structure": "a calculated one from the Alexandria database"}, "ground_state": {"method": "r²SCAN+rVV10", "program": "our DFT code", "energy_above_hull_meV_per_atom": 174, "magnetic_order": "none"}, "run_times": {"this_property": ["Our DFT code, r²SCAN+rVV10 single point with Bader charges (4 atoms, 2,646 k-points): 30 s on 4 vCPUs (Intel Xeon)."]}}